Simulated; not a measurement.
{"title": "A matched pair for the selective deposition of Ru: RuCpEt(CO)₂, with no inhibitor, on Mo(110) and on SiO₂", "precursor": "RuCpEt(CO)₂ [dicarbonyl(cyclopentadienyl)(ethyl)ruthenium]", "co-reactant": "H₂ [hydrogen]", "series": ["Selective deposition: RuCpEt(CO)₂ [dicarbonyl(cyclopentadienyl)(ethyl)ruthenium], with no inhibitor, on two surfaces. The first is each member in turn, and the second is amorphous SiO₂ with 4.1 OH per nm²", "Selective deposition: each precursor, with no inhibitor, on two surfaces. The first is bare Mo(110), and the second is amorphous SiO₂ with 4.1 OH per nm²"], "method": "Plane-wave PAW DFT, on periodic slabs. Learned potentials quenched any glass and proposed the poses and paths, and r²SCAN+rVV10 refined the lowest, so it gives the structures, bond lengths and charges. The other functionals' energies are single points on those structures, with hybrids only where the slab has a gap. A lower pose or path may exist, and only a few sorts of first reaction were searched.", "known_errors": "Such calculations failed our test of whether they predict a measured selectivity. A kinetic rule, which we fixed beforehand, turned their energies into a call of growth on one surface, on the other, or with no selectivity. It was right for 22 of 50 published cases (44%), where always saying “no selectivity” is right for 25. Of the 25 selective cases it got 6 and had 3 backwards, and it called 9 of the other 25 selective. Where all the functionals agreed it was right for 19 of 38. On 24 further cases it got 11, as does that same guess. This tests the slabs, the energies and that rule together, and says nothing of any one energy's accuracy. The simpler comparisons of rates that are given here weren't tested themselves, and neither they nor the methods' agreement should be read as a forecast of whether or where a film grows. Each surface is one small, ideal patch, which is taken to stay as it is. A rate is that of the most reactive site that was found, however scarce, so a face with few such sites can seem as reactive as one with many. Steps, grain boundaries, dirt, later reactions, the precursor's decomposition in the gas and the growth of nuclei are left out, so a ratio of first steps' rates isn't a film's selectivity. This method's transition states missed our check against measurements: r²SCAN+rVV10 put 18 of 19, mostly of small molecules on silicon and metals, lower against the gas than experiments do, and was off by 0.38 eV on average (76% of their mean size, or 3.7 decades in a rate at 250 °C), and rev-vdW-DF2 by 0.30 eV (59%). A second check judged r²SCAN+rVV10's mean errors by pass marks that we fixed beforehand. Its measurements are mostly of small molecules, and its desorptions mostly of weakly bound ones, near 200 K. The 55 free-energy barriers to desorption from metals were 22% off, mostly too high, which passes, but is no better than guessing one value for all (rev-vdW-DF2 was 30% off, mostly too low, and misses). Without Au and Ag r²SCAN+rVV10's error is 32%, which would miss. The 31 on bare oxides and graphite were 18% off, which passes (rev-vdW-DF2 was 29% off, and misses). The 20 prefactors of desorption were 1.5 decades off, mostly too high, which only just passes, but is no better than guessing one value for all. The 16 free-energy barriers to a first reaction on metals were 26% off, mostly too low, which misses (rev-vdW-DF2 was 26% off, mostly too low, and misses). The 14 free-energy barriers to a layer's decomposition on metals were 51% off, mostly too high, which misses, and is no better than guessing one value for all (rev-vdW-DF2 was 50% off, and misses). The worst was four times too high, in a perfect layer that left its fragments no free site, and 3 more layers gave no value. The 10 chances that a precursor reacts at a collision were 4.2 decades off, too high in 8, which misses, and is no better than guessing one value for all (rev-vdW-DF2 was 4.0 decades off, too high in 8, and misses). About half of those references are our estimates from the dose that saturates a face, whereas the calculation is for its best site. The 12 chances that H₂ or CH₄ reacts at a collision with a metal were 1.6 decades off, too high in 12, which passes (rev-vdW-DF2 was 1.0 decades off, too high in 10, and passes). The 43 full layers' densities were 27% off, which misses. On metals the outcome was right for 42 of 43 molecules that react on heating, and 18 of 27 that leave whole, which misses. Another 5 of its slowest cases hadn't ended. No rate was checked for a precursor of Mo, Ru or Hf, on a native oxide, or for any precursor on a layer. The SiO₂ slab isn't in its lowest form. The values here count from the slab as it was prepared, unless they say otherwise.", "definitions": "Energies are electronic ones, in eV, with no zero-point term. A binding energy, a top and a reaction energy count from the surface and the molecule apart, and are negative where they lie lower. A reaction's top is its highest saddle, or what stands in for one, and its products may lie higher still. Its barrier is that top above the whole molecule's bound state, as it's given. No barrier was searched between that state and the gas or a path's start, so the desorption barrier is taken as the binding's size. A reaction's values are those of the site where its path was followed, and its product may lie lower at another. A table of the fastest reaction's rates takes each method's own fastest at each temperature. A star marks what is bound to the surface, and ·H a molecule or ligand that has taken up a hydrogen.", "rates": {"about": "Rates are by transition-state theory, from each named method's energies on r²SCAN+rVV10's structures, with a value for each temperature. The spread is the range of the methods' logarithms. rev-vdW-DF2 and optB88-vdW are close kin, so their agreement shows little. Gases are ideal, with their translation, rigid rotation, symmetry number and spin. Calculated vibrations are r²SCAN+rVV10's harmonic ones, of the whole molecule and of the surface's light atoms that it engages. A small imaginary one counts as real, and any under 50 cm⁻¹ is raised to that. Estimated vibrations come from a rule of ours, which turns a gas's rigid motions into soft vibrations and is fitted to calculated ones, so their prefactors are only typical ones. On 919 calculated states, most of them outside that fit, it misses the free energy's thermal part by 12% on average (about 13-fold in a rate at 280 °C), and by far more with bulky ligands, so it's shifted to match a like calculated state where there is one. Where H₂ meets a precursor's fragment, the estimate for a top or an added product is instead the median of the like calculated ones, which misses those by 7% on average. Every site is taken to cover 0.2 nm², to match the calculated one, to ignore its neighbours and to trap each molecule that strikes it while it's empty. Desorption follows from that by detailed balance. “At once” marks a constant over kT/h, about 10¹³ s⁻¹, where this theory fails and no spread is given. A reaction's rate is how fast an unreacted site is converted for good, if that were its only reaction. A product can fall back until its by-product leaves, or until a further step uses it up, which is assumed to take a second. Only the time that a site spends unreacted is counted, so a rate can exceed that step's. An H atom that splits off an arriving molecule on a metal is assumed not to return. The rate includes the wait for a molecule, so it can't exceed the collisions, and methods that all reach that limit may still differ on the barrier. Tunnelling, other conformers and a weakly bound molecule's free gliding are left out, so the spread isn't the whole error. These are single steps on an ideal face, and not rates of growth.", "celsius": [150, 250, 350], "pressures_Pa": {"precursor": 10, "co-reactant": 100}}, "surfaces": {"Mo(110)": {"is": "bare Mo(110)", "work_function_eV": {"r²SCAN+rVV10": 4.74}}, "SiO₂": {"is": "amorphous SiO₂ with 4.1 OH per nm²", "note": "This is one patch of 1.5 nm² of one glass, whose sites differ from each other and from other patches'. It has strained small rings, and hollows about 5 Å deep.", "slab's_band_edges_from_the_vacuum_eV": {"r²SCAN+rVV10": {"highest_filled": -8.15, "lowest_empty": -1.93}, "HSE06-D3(BJ)": {"highest_filled": -9.09, "lowest_empty": -1.75}}}}, "precursor_on_the_clean_surfaces": {"Mo(110)": {"cell": "1.12 nm², 64 atoms before the gas, 3×3 k-points and 540 eV", "whole_molecule": {"held_by": "7 bonds between its C and the face's Mo, 3 bonds between its Ru and the face's Mo, 3 bonds between its O and the face's Mo and 1 bond between its H and the face's Mo", "shortest_distances_Å": {"its C to the face's Mo": 2.04, "its Ru to the face's Mo": 2.73, "its O to the face's Mo": 2.18}, "its_most_stretched_bond": "C–O, by 16%", "bader_charge_of_the_bound_molecule_e": -2.15, "binding_energy_eV": {"r²SCAN+rVV10": -4.31, "rev-vdW-DF2": -3.86, "optB88-vdW": -3.69, "spread": "0.62 eV (14%)"}, "vibrations": "calculated", "desorption": {"log10_prefactor_per_second_at_250_C": 20.6, "log10_rate_constant_per_second": {"r²SCAN+rVV10": [-31.2, -21.3, -14.6], "rev-vdW-DF2": [-25.9, -17.0, -11.0], "optB88-vdW": [-23.9, -15.4, -9.6], "spread": [7.3, 5.9, 5.0]}}}, "fastest_reaction_by_r²SCAN+rVV10_at_250_C": {"equation": "RuCpEt(CO)₂ → C₉H₉O₂Ru* + H*, by C–H scission", "sort": "scission of one of its C–H bonds", "lengths_at_its_top_Å": {"C–H, parting": 1.38}, "bader_charge_of_the_gas's_atoms_at_its_end_e": -3.2, "barrier_eV": {"r²SCAN+rVV10": 0.16, "rev-vdW-DF2": 0.18, "optB88-vdW": 0.3, "spread": "0.14 eV (87%)"}, "top_eV": {"r²SCAN+rVV10": -4.14, "rev-vdW-DF2": -3.68, "optB88-vdW": -3.39, "spread": "0.75 eV (18%)"}, "reaction_energy_eV": {"r²SCAN+rVV10": -5.01, "rev-vdW-DF2": -4.46, "optB88-vdW": -4.19, "spread": "0.82 eV (16%)"}, "vibrations": "calculated and estimated", "log10_prefactor_per_second_at_250_C": 13.1}, "log10_rate_of_the_fastest_reaction_per_site_per_second": {"r²SCAN+rVV10": [4.2, 4.2, 4.1], "rev-vdW-DF2": [4.2, 4.2, 4.1], "optB88-vdW": [4.2, 4.2, 4.1], "spread": [0.0, 0.0, 0.0]}, "other_reactions": [{"equation": "RuCpEt(CO)₂ → Ru(C₅H₅)Et(CO)* + CO*", "r²SCAN+rVV10": {"top_eV": -4.16, "reaction_energy_eV": -4.75}}, {"equation": "RuCpEt(CO)₂ → Ru(C₅H₅)(CO)₂* + Et*", "doubts": ["Some of these results are doubtful; see the notes after them."], "r²SCAN+rVV10": {"top_eV": -3.79, "reaction_energy_eV": -5.54}, "notes_on_the_results": {"doubts": ["Its reaction energy is that of a lower form of the product, to which no way was calculated."]}}]}, "SiO₂": {"cell": "1.45 nm², 101 atoms before the gas, 1×1 k-points and 540 eV", "doubts": ["Some of these results are doubtful; see the notes after them."], "whole_molecule": {"held_by": "2 hydrogen bonds between its O and the face's H", "shortest_distances_Å": {"its O to the face's H": 1.78}, "bader_charge_of_the_bound_molecule_e": 0.03, "binding_energy_eV": {"r²SCAN+rVV10": -1.08, "rev-vdW-DF2": -0.96, "optB88-vdW": -1.32, "HSE06-D3(BJ)": -1.16, "ωB97M-V": -1.03, "spread": "0.36 eV (33%)"}, "vibrations": "calculated", "desorption": {"log10_prefactor_per_second_at_250_C": 19.2, "log10_rate_constant_per_second": {"r²SCAN+rVV10": [7.8, 10.0, 11.4], "rev-vdW-DF2": [9.1, 11.1, 12.4], "optB88-vdW": [4.9, 7.6, 9.5], "HSE06-D3(BJ)": [6.8, 9.2, 10.8], "ωB97M-V": [8.3, 10.4, 11.8], "spread": [4.2, 3.5, 2.9]}}}, "fastest_reaction_by_r²SCAN+rVV10_at_250_C": {"equation": "O–H* + RuCpEt(CO)₂ → O–Ru(C₅H₅)(CO)₂* + C₂H₆", "doubts": ["Its top is the highest structure on the lowest way through all that DFT's search calculated, and may be no true saddle.", "Some of these results are doubtful; see the notes after them."], "sort": "exchange of its Et with the face's O–H", "lengths_at_its_top_Å": {"O–H, parting": 1.42, "Ru–C, parting": 2.34, "H–C, forming": 1.39, "Ru–O, forming": 3.1}, "barrier_eV": {"r²SCAN+rVV10": 1.19, "rev-vdW-DF2": 1.11, "optB88-vdW": 1.16, "HSE06-D3(BJ)": 1.22, "ωB97M-V": 1.09, "spread": "0.13 eV (11%)"}, "top_eV": {"r²SCAN+rVV10": 0.11, "rev-vdW-DF2": 0.14, "optB88-vdW": -0.16, "HSE06-D3(BJ)": 0.06, "ωB97M-V": 0.06, "spread": "0.30 eV (273%)"}, "reaction_energy_with_the_by_product_in_the_gas_eV": {"r²SCAN+rVV10": -1.17, "rev-vdW-DF2": -1.12, "optB88-vdW": -1.42, "HSE06-D3(BJ)": -1.27, "ωB97M-V": -1.4, "spread": "0.30 eV (26%)"}, "desorption_barrier_of_the_by_product_eV": {"r²SCAN+rVV10": 0.19, "rev-vdW-DF2": 0.16, "optB88-vdW": 0.24, "HSE06-D3(BJ)": 0.19, "ωB97M-V": 0.19, "spread": "0.08 eV (42%)"}, "vibrations": "calculated", "log10_prefactor_per_second_at_250_C": 14.1, "notes_on_the_results": {"doubts": ["An approximate top stands in for its transition state, so its rate is rough."]}}, "log10_rate_of_the_fastest_reaction_per_site_per_second": {"r²SCAN+rVV10": [-2.1, -2.0, -1.8], "rev-vdW-DF2": [-2.5, -2.2, -2.0], "optB88-vdW": [1.0, 0.6, 0.4], "HSE06-D3(BJ)": [-1.5, -1.5, -1.4], "ωB97M-V": [-1.5, -1.4, -1.4], "spread": [3.5, 2.8, 2.4]}, "other_reactions": [{"equation": "O–H* + RuCpEt(CO)₂ → O–RuEt(CO)₂* + CpH", "doubts": ["Some of these results are doubtful; see the notes after them."], "r²SCAN+rVV10": {"top_eV": 0.49, "reaction_energy_with_the_by_product_in_the_gas_eV": 1.08, "the_same_with_the_product_settled_to_a_lower_form_which_the_rates_do_not_use_eV": 0.85}, "notes_on_the_results": {"doubts": ["Its rate has the by-product leave before the product takes its settled form, which has more bonds to the face. If the two go together, the reaction may last more readily than its rate says, by up to 2.1 decades in r²SCAN+rVV10 at 250 °C."]}}, {"equation": "RuCpEt(CO)₂ → Ru(C₅H₅)Et(CO)* + CO", "r²SCAN+rVV10": {"top_eV": 1.34, "reaction_energy_with_the_by_product_in_the_gas_eV": 1.46, "the_same_with_the_product_settled_to_a_lower_form_which_the_rates_do_not_use_eV": 1.31}}], "notes_on_the_results": {"doubts": ["D3's coefficients for Ru switch near these structures, by a step of about 0.08 eV for each such atom, so HSE06-D3(BJ)'s values are less sure."]}}}, "co_reactant_on_the_clean_surface": {"Mo(110)": {"cell": "1.12 nm², 64 atoms before the gas, 3×3 k-points and 510 eV", "whole_molecule": {"held_by": "2 bonds between its H and the face's Mo", "shortest_distances_Å": {"its H to the face's Mo": 1.88}, "its_most_stretched_bond": "H–H, by 17%", "bader_charge_of_the_bound_molecule_e": -0.17, "binding_energy_eV": {"r²SCAN+rVV10": -0.5, "rev-vdW-DF2": -0.4, "optB88-vdW": -0.35, "spread": "0.15 eV (30%)"}, "vibrations": "calculated", "desorption": {"log10_prefactor_per_second_at_250_C": 14.5, "log10_rate_constant_per_second": {"r²SCAN+rVV10": [9.2, 10.2, 10.9], "rev-vdW-DF2": [10.3, 11.1, 11.7], "optB88-vdW": [10.9, 11.6, 12.1], "spread": [1.7, 1.4, 1.2]}}}, "fastest_reaction_by_r²SCAN+rVV10_at_250_C": {"equation": "H₂ → H* + H*", "sort": "scission of its H–H bond", "lengths_at_its_top_Å": {"H–H, parting": 1.06}, "bader_charge_of_the_gas's_atoms_at_its_end_e": -0.98, "barrier_eV": {"r²SCAN+rVV10": 0.05, "rev-vdW-DF2": 0.07, "optB88-vdW": 0.08, "spread": "0.03 eV"}, "top_eV": {"r²SCAN+rVV10": -0.45, "rev-vdW-DF2": -0.34, "optB88-vdW": -0.27, "spread": "0.18 eV (40%)"}, "reaction_energy_eV": {"r²SCAN+rVV10": -1.62, "rev-vdW-DF2": -1.41, "optB88-vdW": -1.33, "spread": "0.29 eV (18%)"}, "vibrations": "calculated"}, "log10_rate_of_the_fastest_reaction_per_site_per_second": {"r²SCAN+rVV10": [6.3, 6.2, 6.2], "rev-vdW-DF2": [6.3, 6.2, 6.1], "optB88-vdW": [6.2, 6.2, 6.1], "spread": [0.1, 0.0, 0.1]}}}, "co_reactant_on_what_the_precursor_leaves_at_250_C": {"SiO₂": {"the_fragment": "It's the product of O–H* + RuCpEt(CO)₂ → O–Ru(C₅H₅)(CO)₂* + C₂H₆. The fragment is taken as given. By r²SCAN+rVV10 at 250 °C and 10 Pa it forms at 10^-2.0 s⁻¹ for each site. That first reaction has doubts of its own. An atom that is called the face's may be the fragment's.", "cell": "1.45 nm², 115 atoms before the gas, 1×1 k-points and 540 eV", "whole_molecule": {"held_by": "no bond or hydrogen bond, going by distances", "shortest_distances_Å": {"its H to the face's H": 2.19}, "bader_charge_of_the_bound_molecule_e": 0.01, "binding_energy_eV": {"r²SCAN+rVV10": -0.1, "rev-vdW-DF2": -0.09, "optB88-vdW": -0.11, "HSE06-D3(BJ)": -0.11, "ωB97M-V": -0.1, "spread": "0.02 eV (20%)"}, "vibrations": "calculated", "desorption": {"log10_rate_constant_per_second": {"r²SCAN+rVV10": ["at once", "at once", "at once"], "rev-vdW-DF2": ["at once", "at once", "at once"], "optB88-vdW": ["at once", "at once", 13.1], "HSE06-D3(BJ)": ["at once", "at once", 13.1], "ωB97M-V": ["at once", "at once", "at once"]}}}, "fastest_reaction_by_r²SCAN+rVV10_at_250_C": {"equation": "Ru(C₅H₅)(CO)₂* + H₂ → RuH(C₅H₅)(CO)₂* + H*, with that H on an atom that held the fragment, and then RuC₇H₆O₂ leaves to the gas", "doubts": ["Some of these results are doubtful; see the notes after them."], "sort": "scission of its H–H bond across the fragment's bond to the face", "lengths_at_its_top_Å": {"H–H, parting": 0.76, "H–O, forming": 2.11, "Ru–H, forming": 2.37}, "barrier_eV": {"r²SCAN+rVV10": 1.15, "rev-vdW-DF2": 1.13, "optB88-vdW": 1.13, "HSE06-D3(BJ)": 1.19, "ωB97M-V": 1.19, "spread": "0.06 eV (5%)"}, "top_eV": {"r²SCAN+rVV10": 1.06, "rev-vdW-DF2": 1.04, "optB88-vdW": 1.02, "HSE06-D3(BJ)": 1.08, "ωB97M-V": 1.09, "spread": "0.07 eV (7%)"}, "reaction_energy_with_the_by_product_in_the_gas_eV": {"r²SCAN+rVV10": 0.25, "rev-vdW-DF2": 0.29, "optB88-vdW": 0.64, "HSE06-D3(BJ)": 0.24, "ωB97M-V": 0.35, "spread": "0.40 eV (160%)"}, "desorption_barrier_of_the_by_product_eV": {"r²SCAN+rVV10": 0.9, "rev-vdW-DF2": 0.83, "optB88-vdW": 1.1, "HSE06-D3(BJ)": 1.02, "ωB97M-V": 0.96, "spread": "0.27 eV (30%)"}, "vibrations": "calculated", "log10_prefactor_per_second_at_250_C": 12.0, "notes_on_the_results": {"doubts": ["Its by-product was taken away and the rest relaxed. A short scan of any bond that held it met nothing harder than the reaction itself, but no saddle was searched for, so the rate is an upper limit."]}}, "log10_rate_of_the_fastest_reaction_per_site_per_second": {"r²SCAN+rVV10": [-8.7, -6.1, -4.4], "rev-vdW-DF2": [-8.5, -6.0, -4.2], "optB88-vdW": [-8.3, -5.8, -4.1], "HSE06-D3(BJ)": [-8.9, -6.3, -4.5], "ωB97M-V": [-9.0, -6.4, -4.6], "spread": [0.7, 0.6, 0.5]}, "other_reactions": [{"equation": "Ru(C₅H₅)(CO)₂* + H₂ → RuH(CO)₂* + CpH", "r²SCAN+rVV10": {"top_eV": 1.81, "reaction_energy_with_the_by_product_in_the_gas_eV": 1.3}, "notes_on_the_results": {"doubts": ["At its path's end the fragment's metal has lost its last bond to the face, which the equation doesn't show."]}}]}}, "comparison": {"about": "These are calculated steps on ideal slabs, and no forecast of whether or where a film grows, even where the methods agree. A rule that we built on such steps called 22 of 50 published cases of selective deposition rightly (44%), where always saying “no selectivity” gets 25. What follows comes from the same states as the rates above. The precursor's uptake is how often an empty site gains it for at least a second. Where the bound molecule stays that long, every collision is assumed to count, less any that a calculated saddle before that state turns back. Otherwise it's the collisions times the chance of its likeliest reaction that leaves its central atom there. It has a range where a product can fall back or carry that atom off, or where the whole molecule, if it ignored its neighbours, would fill most sites but leaves within a second, as the further step that uses that state up takes a second or no time. Where r²SCAN+rVV10 has a by-product leave within that second, its calculated exit is the further step, and gives no range.", "log10_of_the_precursor's_uptake_on_Mo(110)_over_that_on_SiO₂": {"r²SCAN+rVV10": [6.3, 6.1, 5.9], "rev-vdW-DF2": [6.7, 6.4, 6.2], "optB88-vdW": [3.1, 3.5, 3.8], "spread": [3.6, 2.9, 2.4]}, "at_250_C": "By r²SCAN+rVV10, on Mo(110) the precursor binds by 4.3 eV and stays, and is assumed to be taken up at every collision, which is an upper limit, as any barrier on its way in is left out. On SiO₂ the precursor is taken up by reacting (O–H* + RuCpEt(CO)₂ → O–Ru(C₅H₅)(CO)₂* + C₂H₆), at very roughly 10^-2 s⁻¹. On SiO₂ the top is approximate, so the rate is rough. Its calculated uptake is at least tenfold faster on Mo(110) by all 3 methods. It's over 1 s⁻¹ on both by optB88-vdW."}, "run_times": {"about": "Measured hours of all the calculations that this pair draws on, most of which other records share. A card is a GPU.", "programs": ["dft", "dft", "PET-MAD-S 1.6.0", "simple-dftd3 1.7"], "r²SCAN+rVV10": {"core_hours": 1112.42, "card_hours": 0.09}, "rev-vdW-DF2": {"core_hours": 48.87}, "optB88-vdW": {"core_hours": 51.02}, "HSE06-D3(BJ)": {"core_hours": 2.03, "card_hours": 0.11}, "ωB97M-V": {"core_hours": 4.29, "card_hours": 0.27}, "searches, and other runs": {"core_hours": 205.49, "card_hours": 0.24}}}